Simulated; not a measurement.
{"formula": "LaAg3Sn2", "space_group": "C2/m", "property": "relaxed structure and formation energy", "method": {"name": "r²SCAN", "program": "dft", "known_error": "On alloys and other crystals with few anions or none in our tests, it missed measured formation enthalpies by 0.05 eV per atom and volumes by 1.5% on average. Its competing phases and elements may have used any of our builds. Put on one zero, their energies agreed within 0.13 meV per atom in nine of ten, but about one magnetic run in fifty ended in another state."}, "notes": ["A learned potential took the relaxation's first steps, and DFT finished it. No distortion of lower symmetry was looked for, except any that an order of spins or orbitals brings, so the crystal may be unstable against one.", "The values with spin–orbit coupling rest on a further run, with no atom moved. All the others leave it out.", "The hull is built from a list of measured and predicted phases of these elements, in the same method. Most of those were relaxed by a learned potential and then loosely by DFT, which in a few left the potential's cell as it was.", "In our tests the cohesive energies of 22 transition metals missed by 0.4 eV per atom on average, and a compound carries its elements' errors in proportion.", "The states at the Fermi level are averaged over about 0.1 eV.", "A label such as Ag1 counts that element's sites, in the structure's order.", "The formation energy is relative to double hcp La, fcc Ag and grey Sn.", "Our list of phases has no other structure of this formula, so none was compared.", "r²SCAN puts grey tin, the reference for Sn, about 0.1 eV per atom too far below white tin, the metal (against the real difference in Mehl et al., arXiv:2010.07168). So a metal's formation energy can be about 0.1 eV too high for each Sn atom, as our fit to measured intermetallics also finds, with a wide scatter. That changes its energy above the hull only where elemental Sn is a competing phase."], "structure": {"cell": {"a": 17.45, "b": 4.664, "c": 7.33, "beta": 111.14}, "sites": [["La", "4i", 0.1267, 0, 0.1795], ["Ag", "4i", 0.0684, 0, 0.6829], ["Ag", "4i", 0.3083, 0, 0.09], ["Ag", "4i", 0.365, 0, 0.497], ["Sn", "4i", 0.2285, 0, 0.6876], ["Sn", "4i", 0.4844, 0, 0.186]], "relaxed_in": "r²SCAN", "before_relaxation": {"source": "a calculated one from the Alexandria database", "space_group": "C2/m", "cell": {"a": 17.439, "b": 4.706, "c": 7.304, "beta": 109.99}, "sites": [["La", "4i", 0.1235, 0, 0.1735], ["Ag", "4i", 0.0691, 0, 0.6773], ["Ag", "4i", 0.307, 0, 0.0903], ["Ag", "4i", 0.3639, 0, 0.5009], ["Sn", "4i", 0.2315, 0, 0.6859], ["Sn", "4i", 0.4836, 0, 0.19]]}}, "values": {"formation_energy_eV_per_atom": -0.36, "energy_above_hull_meV_per_atom": 35, "cohesive_energy_eV_per_atom": 3.54, "band_gap_eV": 0.0, "states_at_fermi_level_per_eV_per_atom": 0.29, "unenhanced_sommerfeld_coefficient_mJ_per_K2_per_mol_of_atoms": 0.67, "density_g_per_cm3": 8.36, "volume_Å3_per_atom": 23.18, "magnetic_order": "none", "formation_energy_with_spin_orbit_eV_per_atom": -0.361, "band_gap_with_spin_orbit_eV": 0.0, "states_at_fermi_level_with_spin_orbit_per_eV_per_atom": 0.29, "dimensions_of_bonding": 3, "is_polar": false, "nearest_neighbours_Å": {"Ag–Sn": 2.77, "Ag–Ag": 2.78, "La–Ag": 3.29}, "neighbours": {"La": "8 Ag at 3.29 to 3.97 Å and 7 Sn at 3.32 to 3.55 Å", "Ag1": "3 Sn (1 at 2.78 and 2 at 2.80 Å), 5 Ag (1 at 2.88, 2 at 3.10 and 2 at 3.20 Å) and 2 La at 3.41 and 3.88 Å", "Ag2": "4 Sn (1 at 2.77, 1 at 2.89 and 2 at 3.04 Å), 5 Ag (1 at 2.78, 2 at 3.06 and 2 at 3.20 Å) and 3 La (1 at 3.46 and 2 at 3.50 Å)", "Ag3": "3 Ag (1 at 2.78 and 2 at 3.10 Å), 4 Sn (1 at 2.81, 2 at 2.89 and 1 at 3.17 Å) and 2 La at 3.29 Å", "Sn1": "7 Ag at 2.77 to 3.17 Å and 3 La (2 at 3.32 and 1 at 3.50 Å)", "Sn2": "4 Ag (2 at 2.80, 1 at 2.81 and 1 at 2.89 Å), 1 Sn at 2.97 Å and 4 La (2 at 3.42 and 2 at 3.55 Å)"}, "lowest_mixture_of_other_formulas": [{"formula": "LaAg2Sn2", "space_group": "I4/mmm", "share_of_atoms": 0.833, "formation_energy_eV_per_atom": -0.475, "structure_is_by_analogy": true}, {"formula": "Ag", "share_of_atoms": 0.167}], "energy_above_that_mixture_meV_per_atom": 35}, "notes_on_the_results": {"notes": ["The relaxed crystal is itself among the listed phases, one from Alexandria.", "No lower state came from starting with parallel or opposed spins.", "Its electrons could fill whole bands, but these overlap the next by at least 1.49 eV."]}, "run_times": {"relaxation_and_ground_state": ["The learned potential PET-MAD, first guess at the structure, which DFT may not use (12 atoms): 14 s on 4 vCPUs (AMD EPYC).", "r²SCAN single point, 3 runs (12 atoms): from 15 s (128 k-points, light settings) to 24 s (135 k-points, light settings) on 4 vCPUs (AMD EPYC), summing to 60 s.", "r²SCAN single point, 9 runs: from 10 s (12 atoms, 135 k-points, spin-polarised, light settings) to 42 s (24 atoms, 64 k-points, spin-polarised, light settings) on 16 vCPUs (AMD EPYC), summing to 3.4 min.", "r²SCAN relaxation, 2 runs (12 atoms): 29 s (160 k-points, 7 steps) and 33 s (405 k-points, 4 steps) on 16 vCPUs (AMD EPYC).", "r²SCAN single point with band energies (12 atoms, 200 k-points, bands at 214 k-points): 24 s on 16 vCPUs (AMD EPYC).", "r²SCAN single point with density of states (12 atoms, 80 k-points, 640-point k-mesh for the density of states): 18 s on 16 vCPUs (AMD EPYC).", "r²SCAN+SOC single point with density of states (12 atoms, 80 k-points, 640-point k-mesh for the density of states): 60 s on 16 vCPUs (AMD EPYC).", "Together these used 1.7 vCPU-hours."]}}